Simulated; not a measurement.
{"formula": "NaF", "space_group": "Fm-3m", "property": "relaxed structure and ground state", "method": {"name": "RPBE", "program": "dft", "in_general": "The crystal is relaxed with density functional theory in a plane-wave PAW code, using RPBE, a GGA functional, with spin. DFT starts from a learned potential's guess (PET-MAD or PET-OMat) where that lies near the starting structure, and from the starting structure too where the guess goes far. A few collinear magnetic orders are tried wherever a moment survives, and the relaxation keeps the starting symmetry unless such an order lowers it. All this is at 0 K, for perfectly ordered crystals, without zero-point energy, spin–orbit coupling, a Hubbard U or long-range dispersion forces."}, "values": {"volume_Å3_per_atom": 13.99, "density_g_per_cm3": 2.49, "formation_energy_eV_per_atom": -2.634, "band_gap_eV": 6.03, "least_direct_gap_eV": 6.03, "magnetic_order": "none"}, "structure": {"cell": {"a": 4.819}, "sites": [["Na", "4a", 0, 0, 0], ["F", "4b", 0.5, 0.5, 0.5]], "relaxed_in": "RPBE", "starting_structure": "a measured one from the Crystallography Open Database", "before_relaxation": {"space_group": "Fm-3m", "cell": {"a": 4.634}, "sites": [["Na", "4a", 0, 0, 0], ["F", "4b", 0.5, 0.5, 0.5]]}}, "measured": ["Measured at 303 K: a = 4.634 Å (Deshpande, Acta Crystallographica, 1961; COD 9007457). The relaxed volume is 12.5% larger."], "notes_on_the_results": {"notes": ["Relaxed NaF: space group Fm-3m, 2 atoms in the primitive cell, 13.99 Å³ per atom, 2.49 g/cm³", "Neighbours: Na has 6 F at 2.41 Å [NaF₆ octahedron]. F has 6 Na at 2.41 Å. The shortest Na–Na distance is 3.41 Å.", "Formation energy: −2.634 eV per atom, from bcc Na (space group Im-3m) and F₂ molecules.", "Magnetism: no moments survive from a start with parallel spins.", "Band gap (RPBE): 6.03 eV, direct, at Γ."]}, "run_times": {"this_calculation": ["RPBE single point, 2 runs (2 atoms): 1 s (11×11×11 k-mesh) and 2 s (7×7×7 k-mesh, spin-polarised) on 4 vCPUs (Intel Xeon).", "RPBE relaxation (2 atoms, 7×7×7 k-mesh, 5 steps): 2 s on 4 vCPUs (Intel Xeon).", "RPBE single point with band energies, 2 runs (2 atoms, 7×7×7 k-mesh): 1 s (bands at 72 k-points) and 1 s (bands at 2 k-points) on 4 vCPUs (Intel Xeon).", "Together these used 28 vCPU-seconds."]}}